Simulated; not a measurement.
{"material": "amorphous SiO₂/largely crystalline HfO₂ with an oxide layer of 75% Pm and 25% Pb", "family": "dipole layers between amorphous silica and largely crystalline hafnia", "design": {"dopant": "Pm", "codopant": "Pb", "share": 25}, "added_cations_1e14_per_cm2": {"Pb": 1.81, "Pm": 5.44}, "method": "Learned potentials made this structure. NEP89 quenched the two films, and PET-MAD relaxed them, and then, with every mass set to 25 u, melted the middle of the stack at 5000 K, held it at 3200 K for 4.5 ps, cooled it to 1400 K in 9 ps and then to 100 K, and relaxed it. r²SCAN in our DFT code at 500 eV (PAW, Γ point, dipole correction) then relaxed it for up to 12 steps, towards 0.12 eV/Å. Atoms tagged 0 stayed where the potentials put them, and those tagged 2 moved as one body. The undoped stacks' and crystalline oxides' values were calculated beforehand in our DFT code, with the same PAW files. A threshold shift is the vacuum step of a blank, which is the same stack with a layer of HfO₂, less this stack's. The learned potential is poor for open 4f shells, so it melted La in place of Pm, and only the DFT relaxation tells the two apart. There Pm is trivalent, with its 4f electrons held in the core, so their levels are left out of the gap.", "check_against_measurements": "This method missed its check: for six elements, differences between mean shifts were 0.32 V off, where 0.25 was allowed and predicting no change gives 0.44. That supports a large change's direction, and not its size. The other quantities are unchecked. No measured shift was compared for Pb. No measured shift was compared for Pm.", "limits": "There is no silicon channel, gate metal or fixed charge, and the layer was put at the interface by hand. The potentials have no explicit long-range electrostatics. PET-MAD's energies favour large dipoles more than r²SCAN's do, so it probably exaggerates differences between layers. The slab's free faces can set its gap. The melt's height is fixed by an assumed volume for each oxide, which the added thickness mostly repeats.", "note": "This is one small glass. Its step scatters from glass to glass by 0.6 to 1.2 V, depending on the layer, so only the mean of many is a prediction. A state's shares are as our DFT code divides it among the atoms, and another division would give other shares.", "caution": "Some of these results are doubtful; see the notes after them.", "zero_of_the_shifts": "The blank only adds HfO₂ to HfO₂, which should shift nothing, yet its vacuum step lies 0.26 ± 0.05 V from that of the stack with no layer, for an unknown cause. So the zero of these shifts is unsure by about that much, and those from the blank were mostly more negative than the measured ones.", "threshold_shift_of_all_cells_V": {"mean": -0.621, "standard_error": 0.069, "cells": 128, "mean_from_the_stack_with_no_layer": -0.356}, "r2SCAN": {"vacuum_step_hafnia_less_silica_eV": -0.619, "slab_gap_eV": 4.035, "highest_filled_state_shares": {"Si": 0.02, "O": 0.76, "Hf": 0.0, "Pb": 0.2, "Pm": 0.02}, "lowest_empty_state_shares": {"Si": 0.01, "O": 0.45, "Hf": 0.39, "Pb": 0.07, "Pm": 0.08}, "threshold_shift_V": -0.648, "largest_force_left_eV_per_angstrom": 0.133, "dopants": {"Pb": {"effective_coordination_number": 4.38, "oxygen_bond_angstrom": 2.442, "share_of_its_oxygens_on_Si": 0.8, "share_of_its_oxygens_on_Hf": 0.3}, "Pm": {"effective_coordination_number": 5.36, "oxygen_bond_angstrom": 2.362, "share_of_its_oxygens_on_Si": 0.68, "share_of_its_oxygens_on_Hf": 0.4}}, "Si_O_Si_bridges": 38, "oxygens_on_one_Si": 20, "O_O_bonds": 0}, "structure_from_the_learned_potentials": {"cell_angstrom": [10.5, 10.5, 30.0], "elements": "Si O Si O O O O O O Si O O Si O O O Si O O O Si O O O Si O O O O O Si O Si Si Si Si Si Si O O O O O Si Si O O O Si O O Si O Si Si O O Si O Si O O O O Si O O O O O Si O O O O Hf O O O O Hf O O Hf O Hf Hf O O O O O Hf O Hf O Hf O Hf Hf Hf O Hf O Hf O Hf O Hf O O Hf O O Hf O Hf O O O O O O Hf Hf Hf Hf O O O O Hf O O O O O O O O O Hf O O Pb O O O Pm O O Pm O Pm Pm Pm O Pb O O O O Pm", "tags": "1101011001111011100000001111101011110001110010010010100110011011100100011222211212221212111121121112121222112221121122111211122112222222111122121111111111111111111", "positions_angstrom": [[5.212, 1.25, 17.137], [0.717, 7.346, 16.762], [9.562, 9.841, 6.78], [2.417, 6.243, 13.848], [8.583, 8.67, 6.172], [1.465, 4.18, 12.489], [2.896, 0.872, 13.048], [3.155, 3.699, 8.335], [9.185, 4.072, 6.075], [1.818, 4.764, 13.969], [2.652, 0.193, 10.448], [9.537, 3.739, 11.585], [7.778, 7.878, 9.983], [2.905, 9.26, 8.068], [4.243, 8.638, 10.226], [5.918, 3.537, 10.208], [2.807, 9.201, 9.715], [1.441, 1.63, 7.771], [7.373, 2.01, 6.255], [2.531, 6.176, 7.785], [7.741, 3.559, 6.706], [5.068, 5.57, 8.065], [2.299, 7.861, 5.844], [6.284, 1.317, 8.526], [8.694, 2.298, 11.93], [1.194, 3.23, 10.072], [9.416, 8.057, 10.102], [5.068, 4.601, 12.495], [5.243, 8.27, 12.656], [8.574, 0.166, 7.797], [5.388, 9.143, 11.317], [7.752, 3.458, 8.362], [3.572, 0.971, 11.6], [6.944, 2.535, 9.428], [4.589, 3.991, 11.053], [10.369, 3.814, 16.047], [7.122, 0.737, 7.27], [2.515, 6.272, 6.167], [0.587, 4.054, 7.79], [5.043, 0.241, 11.575], [7.542, 2.822, 12.971], [3.743, 5.166, 10.257], [2.121, 0.061, 5.867], [1.067, 1.28, 6.202], [2.056, 8.191, 16.356], [4.037, 5.784, 5.69], [10.129, 0.573, 5.867], [1.548, 8.302, 10.304], [3.575, 5.255, 8.619], [0.416, 9.106, 7.292], [7.979, 1.927, 10.51], [7.108, 8.424, 6.871], [5.396, 6.76, 18.578], [5.492, 5.781, 6.504], [1.964, 9.177, 6.742], [7.408, 6.469, 10.642], [6.901, 9.054, 10.728], [1.657, 3.068, 8.507], [7.347, 8.009, 8.43], [0.55, 4.269, 11.161], [0.398, 5.827, 10.673], [6.373, 9.893, 6.712], [8.888, 4.466, 16.318], [2.855, 3.816, 14.778], [0.224, 7.466, 10.896], [0.985, 2.749, 5.493], [1.237, 5.369, 5.619], [3.818, 2.576, 11.321], [6.233, 7.219, 6.238], [6.572, 4.59, 6.178], [0.334, 4.105, 6.19], [3.532, 7.415, 16.471], [4.349, 10.357, 17.14], [2.332, 8.169, 22.687], [0.569, 3.235, 24.502], [4.081, 7.055, 22.974], [5.827, 5.649, 22.488], [0.545, 1.59, 20.85], [4.143, 1.424, 20.865], [7.585, 0.428, 24.439], [5.842, 0.174, 20.31], [4.077, 3.239, 24.5], [0.576, 0.426, 24.445], [4.075, 1.804, 22.975], [0.82, 4.353, 20.3], [0.581, 7.052, 22.98], [9.315, 5.435, 20.375], [7.573, 3.238, 24.498], [7.371, 4.311, 20.63], [3.854, 9.538, 19.989], [0.788, 9.569, 20.251], [1.966, 1.5, 18.706], [9.323, 4.388, 24.075], [4.081, 2.442, 16.866], [5.702, 5.554, 20.199], [2.319, 0.392, 22.49], [9.408, 0.081, 20.289], [7.657, 9.573, 20.544], [7.544, 2.899, 19.223], [2.323, 4.387, 24.075], [2.406, 0.427, 20.376], [5.825, 2.92, 22.68], [0.584, 7.966, 18.951], [4.074, 5.679, 24.441], [0.571, 1.802, 22.973], [4.087, 8.487, 24.502], [7.708, 8.068, 18.946], [0.581, 6.856, 20.817], [5.826, 4.389, 24.069], [7.581, 8.488, 24.5], [5.832, 8.172, 22.678], [4.21, 8.465, 18.318], [2.091, 9.167, 17.715], [9.324, 5.648, 22.494], [2.428, 5.67, 20.446], [7.411, 1.585, 20.801], [9.334, 9.64, 24.071], [9.334, 8.17, 22.686], [3.925, 4.51, 19.649], [9.22, 3.995, 18.969], [7.657, 7.26, 16.994], [0.586, 8.485, 24.507], [6.046, 9.251, 18.723], [7.147, 5.422, 16.504], [0.407, 2.805, 19.099], [7.576, 1.804, 22.969], [5.834, 9.637, 24.07], [7.507, 6.821, 20.612], [9.364, 9.22, 18.665], [5.828, 0.395, 22.488], [7.572, 5.68, 24.447], [7.581, 7.055, 22.974], [4.078, 0.428, 24.443], [2.322, 2.916, 22.69], [9.33, 0.395, 22.484], [2.317, 5.644, 22.492], [5.329, 4.956, 15.622], [10.283, 2.279, 15.57], [4.146, 6.724, 20.955], [0.957, 3.808, 17.304], [0.575, 5.677, 24.452], [2.332, 9.638, 24.075], [9.245, 1.54, 18.887], [9.323, 2.922, 22.682], [2.186, 0.926, 16.541], [1.995, 8.961, 14.96], [2.427, 6.888, 18.873], [7.531, 6.138, 14.482], [3.633, 4.731, 17.315], [0.415, 4.848, 14.85], [6.451, 4.334, 18.163], [4.5, 6.882, 14.198], [9.451, 6.717, 18.885], [7.489, 5.186, 12.401], [9.571, 7.354, 15.053], [4.854, 2.795, 14.318], [9.704, 9.513, 14.676], [8.547, 1.023, 14.859], [6.02, 1.461, 18.577], [0.046, 7.794, 12.471], [6.132, 1.48, 15.826], [9.626, 1.163, 12.56], [0.838, 9.98, 13.131]]}, "structure_after_r2SCAN": {"cell_angstrom": [10.5, 10.5, 30.0], "elements": "Si O Si O O O O O O Si O O Si O O O Si O O O Si O O O Si O O O O O Si O Si Si Si Si Si Si O O O O O Si Si O O O Si O O Si O Si Si O O Si O Si O O O O Si O O O O O Si O O O O Hf O O O O Hf O O Hf O Hf Hf O O O O O Hf O Hf O Hf O Hf Hf Hf O Hf O Hf O Hf O Hf O O Hf O O Hf O Hf O O O O O O Hf Hf Hf Hf O O O O Hf O O O O O O O O O Hf O O Pb O O O Pm O O Pm O Pm Pm Pm O Pb O O O O Pm", "tags": "1101011001111011100000001111101011110001110010010010100110011011100100011222211212221212111121121112121222112221121122111211122112222222111122121111111111111111111", "positions_angstrom": [[5.421, 1.18, 16.571], [0.879, 7.369, 16.24], [9.562, 9.841, 6.78], [2.515, 6.364, 13.124], [8.583, 8.67, 6.172], [1.502, 4.055, 12.351], [2.816, 0.88, 12.941], [3.155, 3.699, 8.335], [9.185, 4.072, 6.075], [1.987, 4.943, 13.619], [2.696, 0.24, 10.384], [9.501, 3.769, 11.531], [7.835, 7.937, 9.961], [2.905, 9.26, 8.068], [4.312, 8.693, 10.201], [5.916, 3.542, 10.114], [2.862, 9.227, 9.708], [1.441, 1.63, 7.771], [7.373, 2.01, 6.255], [2.531, 6.176, 7.785], [7.741, 3.559, 6.706], [5.068, 5.57, 8.065], [2.299, 7.861, 5.844], [6.284, 1.317, 8.526], [8.661, 2.317, 11.922], [1.144, 3.177, 10.036], [9.483, 8.078, 9.993], [5.228, 4.722, 12.329], [5.383, 8.347, 12.602], [8.574, 0.166, 7.797], [5.475, 9.217, 11.278], [7.752, 3.458, 8.362], [3.596, 1.004, 11.563], [6.956, 2.52, 9.413], [4.636, 4.028, 10.982], [10.663, 4.12, 15.773], [7.122, 0.737, 7.27], [2.515, 6.272, 6.167], [0.587, 4.054, 7.79], [5.077, 0.306, 11.539], [7.476, 2.874, 12.892], [3.729, 5.181, 10.242], [2.121, 0.061, 5.867], [1.067, 1.28, 6.202], [2.221, 8.177, 15.796], [4.037, 5.784, 5.69], [10.129, 0.573, 5.867], [1.602, 8.332, 10.31], [3.575, 5.255, 8.619], [0.416, 9.106, 7.292], [7.983, 1.909, 10.493], [7.108, 8.424, 6.871], [5.554, 6.565, 17.789], [5.492, 5.781, 6.504], [1.964, 9.177, 6.742], [7.461, 6.536, 10.603], [6.99, 9.155, 10.674], [1.657, 3.068, 8.507], [7.347, 8.009, 8.43], [0.529, 4.254, 11.098], [0.412, 5.828, 10.632], [6.373, 9.893, 6.712], [9.135, 4.696, 15.961], [3.15, 4.204, 14.474], [0.257, 7.474, 10.833], [0.985, 2.749, 5.493], [1.237, 5.369, 5.619], [3.896, 2.632, 11.388], [6.233, 7.219, 6.238], [6.572, 4.59, 6.178], [0.334, 4.105, 6.19], [3.662, 7.338, 15.85], [4.551, 10.304, 16.64], [2.579, 8.134, 22.065], [0.816, 3.201, 23.88], [4.328, 7.021, 22.352], [6.073, 5.614, 21.866], [0.786, 1.58, 20.233], [4.401, 1.392, 20.24], [7.832, 0.394, 23.817], [6.061, 0.11, 19.712], [4.324, 3.205, 23.878], [0.822, 0.392, 23.823], [4.322, 1.77, 22.354], [1.027, 4.309, 19.793], [0.828, 7.018, 22.358], [9.565, 5.384, 19.785], [7.82, 3.204, 23.876], [7.628, 4.259, 20.076], [4.065, 9.499, 19.408], [1.055, 9.556, 19.67], [2.206, 1.508, 18.091], [9.57, 4.354, 23.453], [4.348, 2.437, 16.3], [5.951, 5.471, 19.561], [2.566, 0.357, 21.868], [9.688, 0.088, 19.687], [7.933, 9.57, 19.945], [7.794, 2.847, 18.66], [2.57, 4.353, 23.454], [2.654, 0.416, 19.751], [6.072, 2.885, 22.058], [0.84, 7.942, 18.389], [4.32, 5.645, 23.82], [0.818, 1.767, 22.351], [4.334, 8.453, 23.88], [8.016, 8.106, 18.425], [0.842, 6.826, 20.208], [6.073, 4.355, 23.448], [7.827, 8.454, 23.878], [6.078, 8.137, 22.057], [4.397, 8.374, 17.762], [2.335, 9.126, 17.165], [9.571, 5.614, 21.873], [2.669, 5.608, 19.839], [7.664, 1.536, 20.204], [9.581, 9.606, 23.449], [9.581, 8.135, 22.065], [4.14, 4.432, 19.086], [9.462, 3.94, 18.411], [7.911, 7.43, 16.463], [0.832, 8.45, 23.886], [6.236, 9.096, 18.232], [7.333, 5.566, 16.114], [0.676, 2.811, 18.504], [7.823, 1.77, 22.347], [6.081, 9.603, 23.448], [7.702, 6.778, 19.995], [9.663, 9.226, 18.086], [6.075, 0.361, 21.866], [7.819, 5.646, 23.825], [7.828, 7.02, 22.353], [4.324, 0.394, 23.822], [2.569, 2.882, 22.068], [9.576, 0.36, 21.862], [2.564, 5.609, 21.87], [5.623, 4.947, 15.159], [10.668, 2.533, 15.46], [4.413, 6.692, 20.3], [1.313, 4.207, 16.978], [0.822, 5.642, 23.83], [2.579, 9.603, 23.454], [9.506, 1.506, 18.259], [9.57, 2.888, 22.06], [2.411, 0.893, 15.904], [2.114, 8.999, 14.446], [2.694, 6.842, 18.272], [7.771, 6.215, 14.115], [3.89, 4.782, 16.8], [0.63, 5.124, 14.533], [6.685, 4.29, 17.678], [4.568, 6.698, 13.746], [9.678, 6.7, 18.325], [7.587, 5.159, 12.234], [9.67, 7.473, 14.695], [5.157, 2.912, 14.036], [9.879, 9.682, 14.524], [8.877, 1.115, 15.041], [6.295, 1.368, 17.972], [0.001, 7.851, 12.384], [6.303, 1.333, 15.227], [9.637, 1.24, 12.564], [0.82, 10.052, 12.866]]}, "notes_on_the_results": {"known_limit": "Where our DFT code holds a lanthanide's 4f shell in the core, it uses pslibrary's PAW files with an added f projector. That projector was set by agreement with VASP, so a repeat in VASP isn't wholly independent. "}, "run_times": ["melt and quench of 2 cells with the learned potential PET-MAD, 64 runs (163 atoms): 2,333 to 4,987 s each on 4 vCPUs (AMD EPYC, Intel Xeon).", "r²SCAN relaxation in our DFT code, 128 runs (163 atoms): 156 to 1,598 s each on 16 vCPUs (AMD EPYC, Intel Xeon).", "HSE06 single point in our DFT code, 4 runs (163 atoms): 1,265 to 1,348 s each on 16 vCPUs (AMD EPYC, Intel Xeon)."]}